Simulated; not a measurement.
{"material": "amorphous Sm₀.₈Zr₀.₂O₁.₁₆N₀.₂₉ on 4H-SiC", "family": "amorphous insulators on GaN and silicon carbide", "design": {"channel": "4H-SiC", "host": "Sm", "guest": "Zr", "share": 0.2, "nitrogen": 0.2}, "what": "band alignment of amorphous Sm₀.₈Zr₀.₂O₁.₁₆N₀.₂₉ on 4H-SiC(0001)", "method": "The line-up is the mean of 10 stacks in r²SCAN, and the insulator's edges are the median of 6 vibrating cells in dielectric-dependent PBE0. All were quenched with the learned potential PET-MAD. The channel's edges are HSE06's, with spin–orbit coupling. The code is our DFT code, but for the channel's lattice and spin–orbit shift and the permittivity, which are VASP's. The interfaces are abrupt, with no interlayer. A stack has a gap if r²SCAN gives it over 0.3 eV at its one k-point. The others are averaged in, and the barriers are unsound if they are the majority. The optical permittivity is from r²SCAN in VASP.", "check_against_measurements": {"summary": "Barriers for holes were compared with 18 photoemission values from three groups, mostly of simple oxides on GaN. A change of insulator within one group's values was 0.63 eV off, against 1.03 eV for predicting no change, but among the metal oxides alone it was hardly better than predicting no change. Barriers for electrons failed the same check (1.6 eV off, no better than no change), and oxynitrides, the interface's own dipole and the other properties are unchecked.", "properties": {"barrier for holes": {"bar": "missed, with an error in a change of 0.63 eV, where 0.5 was allowed and predicting no change gives 1.03", "least_change_taken_as_resolved": "0.65 eV"}}, "failed": {"barrier for electrons": "an error in a change of 1.63 eV, against a bar of 0.50 and 1.60 for predicting no change"}}, "known_limit": "Against 12 measured cases on GaN and SiC, ten of this method's conduction edges were within about 0.8 eV, as often high as low. MgO's was about 3 eV too low, and that of an oxide of Al and Ti 1.5 eV too high. So a change in the barrier for electrons between insulators was no better than predicting none. Where our DFT code holds a lanthanide's 4f shell in the core, it uses pslibrary's PAW files with an added f projector. That projector was set by agreement with VASP, so a repeat in VASP isn't wholly independent.", "caveats": ["The learned potential treated Sm as Y. DFT has Sm with its 4f shell in the core, so the edges leave out any 4f levels.", "By our own rule, a cell is partly crystallised if its cations' strongest Bragg peak is over half a perfect crystal's. Glassy ones have 0.15 to 0.4 of it, and some lie between.", "The hybrid's gaps of these glasses can miss those of real films by about 2 eV either way. Silica's is 9.9 eV against a measured 8.9 (Afanas'ev and Stesmans, 2000), and MgO's barriers on GaN are 2.3 eV for holes and 0.1 for electrons, against a measured 1.2 and 2.8 (Supardan and colleagues, 2019)."], "percent_of_stacks_with_a_gap": 100.0, "channel_gap_ev": 3.137, "values": {"electron_barrier_ev": 0.028, "hole_barrier_ev": 0.906, "insulator_gap_ev": 4.072, "density_g_cm3": 6.596, "optical_permittivity": 4.564}, "standard_errors_of_sampling": {"electron_barrier_ev": 0.164, "hole_barrier_ev": 0.159, "insulator_gap_ev": 0.088, "density_g_cm3": 0.028, "optical_permittivity": 0.024}, "partly_crystallised_but_counted_with_the_rest": {"stacks": "2 of 10", "cells_of_the_glass": "1 of 6"}, "definitions": "The barrier for holes is the channel's valence edge less the insulator's, and that for electrons is the insulator's conduction edge less the channel's. By our own rule, the glass's valence edge passes over one filled level for every 20 anions, which in oxides usually puts it 0.2 to 0.7 eV under the highest, and with nitrogen can put it further. Its conduction edge passes over up to as many empty levels that are spread over fewer than ten atoms.", "run_times": ["r²SCAN and HSE06 on the channel's crystal in our DFT code (8 atoms): 8 s on 16 vCPUs (Intel Xeon).", "melt, quench and vibrations of the glass with PET-MAD, 6 runs (98 atoms): 1,745 to 1,805 s each on 4 vCPUs (AMD EPYC).", "r²SCAN relaxation of the glass in our DFT code, 6 runs (98 atoms): 233 to 670 s each on 16 vCPUs (Intel Xeon).", "levels of the glass in our DFT code, once with HSE06 and twice with dielectric-dependent PBE0, 6 runs (98 atoms): 422 to 755 s each on 16 vCPUs (Intel Xeon).", "melt and quench of the insulator on the channel with PET-MAD, 10 runs (265 atoms): 437 to 1,484 s each on 16 vCPUs (AMD EPYC, Intel Xeon).", "r²SCAN relaxation of the stack in our DFT code, 10 runs (361 atoms): 215 to 833 s each on 16 vCPUs (Intel Xeon)."]}